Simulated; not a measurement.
{"formula": "Hf3Fe2Pd", "space_group": "P4/mmm", "property": "magnetic ordering temperature, exchange couplings and magnons", "method": {"name": "r²SCAN linear response, with a classical Monte Carlo", "program": "The DFT code and UppASD 6.0.2"}, "notes": ["The spins are turned slightly, with all the electrons free to relax, and the energy is mapped on E = −Σ J e·e over pairs of unit vectors, so a positive J favours parallel spins.", "The Curie–Weiss temperature is much rougher than an ordering temperature, and can have the wrong sign where couplings compete.", "A coupling's neighbours are the number of such pairs that an atom of its first site has, on average.", "An element's sites are numbered as they come in the structure.", "The values leave out spin–orbit coupling.", "The remaining notes are on the crystal's structure and ground state.", "r²SCAN puts the magnetic metals Cr, Fe and Co too low in energy beside many of their compounds, so one that has been made can seem unstable, most of all where that element is among its competing phases.", "r²SCAN can give a metal moments that are too large, or that the real one lacks, and can choose the wrong order."], "caution": "Some of these results are doubtful; see the notes after them.", "structure": {"cell": {"a": 3.202, "c": 9.686}, "sites": [["Hf", "1a", 0, 0, 0], ["Hf", "2g", 0, 0, 0.3187], ["Fe", "2h", 0.5, 0.5, 0.1677], ["Pd", "1d", 0.5, 0.5, 0.5]], "relaxed_in": "r²SCAN", "starting_structure": "a calculated one from the Alexandria database"}, "values": {"curie_temperature_K": 560, "mean_field_temperature_K": 718, "curie_weiss_temperature_K": 718, "model_keeps_the_order": true, "magnon_bandwidth_meV": 723, "spin_wave_stiffness_meV_Å2": 1540, "exchange_stiffness_pJ_per_m": 9.8, "mean_spins_with_what_they_induce_μB": {"Fe": 0.79}, "chief_couplings": [{"pair": "Fe–Fe", "distance_Å": 3.2, "neighbours": 4, "J_meV": 25.3}, {"pair": "Fe–Fe", "distance_Å": 3.25, "neighbours": 1, "J_meV": 29.7}, {"pair": "Fe–Fe", "distance_Å": 4.53, "neighbours": 4, "J_meV": 1.7}, {"pair": "Fe–Fe", "distance_Å": 5.57, "neighbours": 4, "J_meV": -3.1}, {"pair": "Fe–Fe", "distance_Å": 6.4, "neighbours": 4, "J_meV": 8.9}, {"pair": "Fe–Fe", "distance_Å": 6.44, "neighbours": 1, "J_meV": 13.1}, {"pair": "Fe–Fe", "distance_Å": 9.69, "neighbours": 2, "J_meV": 2.0}]}, "ground_state": {"method": "r²SCAN", "program": "dft", "energy_above_hull_meV_per_atom": 64, "magnetic_order": "ferromagnetic"}, "notes_on_the_results": {"notes": ["In this calculation it is a metal. The moments on Hf1 (0.55 μB) and Hf2 (0.33 μB) count as induced, and not as spins. Induced moments are by Hirshfeld's partitioning.", "All of one atom's couplings add up to: Fe +186 meV. The model fades them out between 12 and 24 Å, and each sum is of the faded ones, though the chief couplings are given whole.", "In the model this order is stable against every small turn, so no spiral, canting or other order lies lower.", "Moments this small change their size as they turn, which the model leaves out, so the temperatures may be wrong by a factor of two or more.", "The magnons are from linear spin-wave theory without anisotropy. Their stiffness is the geometric mean of three principal values that run from 1300 to 1700 meV Å². The higher magnons would be broadened by the electrons' spin flips. The model holds these small moments at a fixed size, so its magnons may be far off.", "The response is on a k-mesh of 1,125 points, with a smearing of 0.1 eV.", "A metal's distant couplings converge slowly. In our test on 142 metals of up to 16 atoms, by the force theorem, a k-mesh 1.5 times as fine, with the couplings faded out by 36 Å, changed the mean-field temperature by a median 1%. It changed those stiffnesses and magnon speeds that we would give as values by a median 3%, and one in ten by over 14%, and it reversed the order's stability against small turns in 9 of the metals."]}, "run_times": {"this_property": ["r²SCAN single point (6 atoms, 144 k-points, spin-polarised, light settings): 8 s on 4 vCPUs (AMD EPYC).", "r²SCAN single point with exchange couplings (6 atoms, 1,125 k-points, spin-polarised): 8.0 min on 4 vCPUs (Intel Xeon).", "UppASD, classical Heisenberg Monte Carlo temperature scan with the model's ground state and spin waves (2 spins and 1,173 couplings per cell, supercells of some thousands of spins): 4.4 min on 4 vCPUs (Intel Xeon).", "Together these used 50 vCPU-minutes."]}}